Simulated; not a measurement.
{"formula": "ThRhSb", "space_group": "F-43m", "property": "effective masses", "method": {"name": "r²SCAN+rVV10 without spin–orbit coupling or phonons, as the bare bands' conductivity masses, averaged over each edge's carriers at 300 K", "program": "The DFT code and BoltzTraP2 26.3.1", "known_error": "We have no test on the bands of thorium, whose masses depend strongly on the functional."}, "notes": ["The distance to the next band is the least at one k-point, among the states within 0.1 eV of the edge.", "Spin–orbit coupling splits a degenerate valence top, and in our tests on nine cubic crystals made the holes' density-of-states mass 1.8 times lighter.", "In reality an actinide's 5f bands are much changed by spin–orbit coupling and by correlation, which are left out, so the figures for any edge that is made of them are only a rough guide.", "Coordinates of k are in the reciprocal axes of the conventional cell.", "The remaining notes are on the crystal's structure and ground state.", "Without spin–orbit coupling, a narrow gap in r²SCAN+rVV10 of a compound of Sb, Te, Hg or Tl can be too wide as well as too narrow."], "values": {"electron_mass_mₑ": 0.4, "electron_density_of_states_mass_mₑ": 1.5, "effective_density_of_conduction_states_at_300_K_per_cm3": 4.8e+19, "conduction_bottom_at": "near k = (0.5, 0, 0)", "distance_to_the_next_conduction_band_eV": 1.07, "hole_mass_mₑ": 0.37, "hole_density_of_states_mass_mₑ": 1.2, "effective_density_of_valence_states_at_300_K_per_cm3": 3.2e+19, "valence_top_at": "Γ", "distance_to_the_next_valence_band_eV": 0.0}, "structure": {"cell": {"a": 6.679}, "sites": [["Th", "4a", 0, 0, 0], ["Rh", "4c", 0.25, 0.25, 0.25], ["Sb", "4b", 0.5, 0.5, 0.5]], "relaxed_in": "r²SCAN+rVV10", "starting_structure": "a calculated one from the Materials Project"}, "ground_state": {"method": "r²SCAN+rVV10", "program": "dft", "energy_above_hull_meV_per_atom": 0, "magnetic_order": "none"}, "notes_on_the_results": {"notes": ["Three bands meet at the valence top."]}, "run_times": {"this_property": ["r²SCAN+rVV10 single point with band energies, 7 runs (3 atoms, 7×7×7 k-mesh): from 6 s (bands at 1 k-point) to 15 s (bands at 320 k-points) on 4 vCPUs (AMD EPYC), summing to 72 s.", "BoltzTraP2, band interpolation and Boltzmann transport (3 atoms, 6 bands, 646 irreducible k-points): 32 s on 4 vCPUs (AMD EPYC).", "Together these used 6.9 vCPU-minutes."]}}